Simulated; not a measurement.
{"formula": "CoRhPd", "space_group": "Cmcm", "property": "band gap", "method": {"name": "HSE06, without phonons or spin–orbit coupling", "program": "dft", "known_error": "In our tests HSE06 closed several narrow gaps, of up to 0.3 eV, and an optical one of 0.75 eV. A zero can also be false where the real crystal has a lower symmetry."}, "notes": ["The remaining notes are on the crystal's structure and ground state.", "r²SCAN puts the magnetic metals Cr, Fe and Co too low in energy beside many of their compounds, so one that has been made can seem unstable, most of all where that element is among its competing phases.", "r²SCAN can give a metal moments that are too large, or that the real one lacks, and can choose the wrong order."], "caution": "The crystal's structure or ground state is in some doubt; see the notes after the results.", "values": {"band_gap_eV": 0.0}, "structure": {"cell": {"a": 2.68, "b": 15.226, "c": 3.955}, "sites": [["Co", "4c", 0, 0.0401, 0.25], ["Rh", "4c", 0, 0.3946, 0.25], ["Pd", "4c", 0, 0.205, 0.25]], "relaxed_in": "r²SCAN", "starting_structure": "a calculated one from the Alexandria database"}, "ground_state": {"method": "r²SCAN", "program": "dft", "energy_above_hull_meV_per_atom": 20, "band_gap_eV": 0.0, "magnetic_order": "ferromagnetic", "kind_of_order_is_decided_in_this_method": false}, "notes_on_the_results": {"notes": ["Neither spin has a gap at the Fermi level in HSE06.", "HSE06's result is from a start with a U on the d or f orbitals (but none in the result), which ends 5 meV per atom below the usual start, with no atom moved.", "The remaining notes are on the crystal's structure and ground state.", "The magnetic order is undecided, since the lowest states are too close to rank with confidence.", "The ground state leaves out spin–orbit coupling, which is strong on Rh, and can change or remove the moments, and with them the order and any gap."]}, "run_times": {"this_property": ["HSE06 single point with band energies, 2 runs (6 atoms, 200 k-points, bands at 13 k-points, spin-polarised): 41 to 84 s each on 16 vCPUs (Intel Xeon).", "HSE06 single point (6 atoms, 200 k-points, spin-polarised): 27 s on 16 vCPUs (Intel Xeon).", "Together these used 41 vCPU-minutes."]}}